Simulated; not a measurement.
{"formula": "Sc2Ni4Zn3", "space_group": "Cmce", "property": "relaxed structure and formation energy", "method": {"name": "r²SCAN", "program": "dft", "known_error": "On alloys and other crystals with few anions or none in our tests, it missed measured formation enthalpies by 0.05 eV per atom and volumes by 1.5% on average. Its competing phases and elements may have used any of our builds. Put on one zero, their energies agreed within 0.13 meV per atom in nine of ten, but about one magnetic run in fifty ended in another state."}, "notes": ["A learned potential took the relaxation's first steps, and DFT finished it. No distortion of lower symmetry was looked for, except any that an order of spins or orbitals brings, so the crystal may be unstable against one.", "The hull is built from a list of measured and predicted phases of these elements, in the same method. Most of those were relaxed by a learned potential and then loosely by DFT, which in a few left the potential's cell as it was.", "In our tests the cohesive energies of 22 transition metals missed by 0.4 eV per atom on average, and a compound carries its elements' errors in proportion.", "The states at the Fermi level are averaged over about 0.1 eV.", "A label such as Ni1 counts that element's sites, in the structure's order.", "The formation energy is relative to hcp Sc (ferromagnetic in r²SCAN, unlike the real metal; the moments lower that metal by about 40 meV per Sc atom), ferromagnetic fcc Ni and hcp Zn.", "Our list of phases has no other structure of this formula, so none was compared."], "values": {"formation_energy_eV_per_atom": -0.37, "energy_above_hull_meV_per_atom": 53, "cohesive_energy_eV_per_atom": 3.82, "band_gap_eV": 0.0, "states_at_fermi_level_per_eV_per_atom": 0.52, "unenhanced_sommerfeld_coefficient_mJ_per_K2_per_mol_of_atoms": 1.22, "density_g_per_cm3": 6.87, "volume_Å3_per_atom": 13.98, "magnetic_order": "none", "dimensions_of_bonding": 3, "is_polar": false, "nearest_neighbours_Å": {"Ni–Zn": 2.36, "Sc–Ni": 2.66}, "neighbours": {"Sc": "7 Ni at 2.66 to 3.07 Å, 7 Zn at 2.88 to 3.27 Å and 3 Sc (1 at 3.27 and 2 at 3.33 Å)", "Ni1": "3 Zn (2 at 2.36 and 1 at 2.42 Å), 4 Ni (2 at 2.54 and 2 at 2.59 Å) and 4 Sc (2 at 2.66 and 2 at 3.07 Å)", "Ni2": "5 Zn (1 at 2.43, 2 at 2.44 and 2 at 2.48 Å), 2 Ni at 2.59 Å and 3 Sc (2 at 2.75 and 1 at 2.80 Å)", "Zn1": "6 Ni (4 at 2.36 and 2 at 2.43 Å) and 6 Sc (4 at 3.02 and 2 at 3.15 Å) [icosahedron]", "Zn2": "5 Ni (1 at 2.42, 2 at 2.44 and 2 at 2.48 Å), 2 Zn at 2.54 Å and 4 Sc (2 at 2.88 and 2 at 3.27 Å)"}, "lowest_mixture_of_other_formulas": [{"formula": "Sc3Ni6Zn2", "space_group": "Im-3m", "share_of_atoms": 0.524, "formation_energy_eV_per_atom": -0.463, "structure_is_from": "Alexandria"}, {"formula": "ScNi2Zn3", "space_group": "Imm2", "share_of_atoms": 0.476, "formation_energy_eV_per_atom": -0.379, "structure_is_from": "our own calculations"}], "energy_above_that_mixture_meV_per_atom": 53}, "structure": {"cell": {"a": 5.088, "b": 14.697, "c": 6.73}, "sites": [["Sc", "8f", 0, 0.1032, 0.4097], ["Ni", "8e", 0.25, 0.4276, 0.25], ["Ni", "8f", 0, 0.1653, 0.0171], ["Zn", "4a", 0, 0, 0], ["Zn", "8e", 0.25, 0.2631, 0.25]], "relaxed_in": "r²SCAN", "before_relaxation": {"source": "a calculated one from the Alexandria database", "space_group": "Cmce", "cell": {"a": 5.151, "b": 14.954, "c": 6.767}, "sites": [["Sc", "8f", 0, 0.1024, 0.4087], ["Ni", "8e", 0.25, 0.427, 0.25], ["Ni", "8f", 0, 0.1637, 0.0187], ["Zn", "4a", 0, 0, 0], ["Zn", "8e", 0.25, 0.2624, 0.25]]}}, "notes_on_the_results": {"notes": ["No lower state came from starting with parallel or opposed spins."]}, "run_times": {"relaxation_and_ground_state": ["The learned potential PET-OMat, first guess at the structure, which DFT may not use (18 atoms): 11 s on 4 vCPUs (AMD EPYC).", "r²SCAN single point, 2 runs (18 atoms): 10 s (144 k-points, light settings) and 51 s (48 k-points, spin-polarised) on 4 vCPUs.", "r²SCAN single point, 10 runs (18 atoms): from 7 s to 50 s (both of those: 144 k-points, spin-polarised, light settings) on 16 vCPUs, summing to 4.4 min.", "r²SCAN relaxation (18 atoms, 144 k-points, 6 steps): 33 s on 16 vCPUs (Intel Xeon).", "r²SCAN single point with band energies (18 atoms, 200 k-points, bands at 190 k-points): 31 s on 16 vCPUs (Intel Xeon).", "Together these used 92 vCPU-minutes."]}}